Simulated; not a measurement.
{"formula": "Pd4Pt2Au3", "space_group": "C2/m", "property": "Mössbauer parameters", "of": {"nucleus": "197Au"}, "method": {"name": "r²SCAN", "program": "dft", "known_error": "Those of linear gold(I) were 11 to 38% too small, and those of square-planar gold(III) up to 1.9 mm/s off, most of all where the measured one is near zero."}, "notes": ["Spin–orbit coupling is left out, which can move the gradients at and beside Pt and Au. In our tests it moved some heavy elements' by next to nothing, and Bi's in Bi₂Se₃ by over half."], "values": {"sites": {"Au1": {"isomer_shift_mm_per_s": null, "quadrupole_splitting_mm_per_s": 0.22, "Vzz_1e21_V_per_m2": 1.94, "asymmetry": 0.67, "Vzz_axis": "along a"}, "Au2": {"isomer_shift_mm_per_s": null, "quadrupole_splitting_mm_per_s": 0.14, "Vzz_1e21_V_per_m2": 1.29, "asymmetry": 0.21, "Vzz_axis": "along its bonds to Au and Pd"}}}, "structure": {"cell": {"a": 11.986, "b": 3.985, "c": 6.28, "beta": 108.35}, "sites": [["Pd", "4i", 0.2237, 0, 0.3333], ["Pd", "4i", 0.4448, 0, 0.6691], ["Pt", "4i", 0.3311, 0, 0.9962], ["Au", "2a", 0, 0, 0], ["Au", "4i", 0.1121, 0, 0.6626]], "relaxed_in": "r²SCAN", "starting_structure": "a calculated one from the Alexandria database"}, "ground_state": {"method": "r²SCAN", "program": "dft", "energy_above_hull_meV_per_atom": 55, "magnetic_order": "none"}, "notes_on_the_results": {"notes": ["The parameters are for atoms at rest. Velocities are for the γ ray of 77.3 keV. The splitting has the sign of eQVzz, for the ground level's tabulated quadrupole moment Q of +547 mb (Stone, IAEA, INDC(NDS)-0833, 2021). A site's number counts its element's sites in the structure's order.", "At Au1 the isomer shift comes out as +0.44 mm/s.", "At Au2 the isomer shift comes out as +0.41 mm/s.", "By Löwdin's projections in the DFT code, Au1's d orbitals hold 9.69 electrons, and dxy + dx²−y² − (dxz + dyz)/2 − dz² is +0.02, with z along the axis of Vzz; Au2's d orbitals hold 9.70 electrons, and dxy + dx²−y² − (dxz + dyz)/2 − dz² is 0.00, with z along the axis of Vzz. These counts move charge from anions to cations, so they compare only between sites with like neighbours, and to about 0.03 electron. A positive imbalance makes Vzz more positive, but uneven p orbitals, which aren't counted, often outweigh it.", "The isomer shift is against a source in Pt, from the density at the nucleus by a straight line that is fitted to the measured shifts of 12 sites. It misses those by nearly a fifth of their range, so the shift isn't given as a value."]}, "run_times": {"this_property": ["r²SCAN single point with electric field gradients (9 atoms, 3,087 k-points): 86 s on 16 vCPUs (Intel Xeon).", "r²SCAN single point with electric field gradients on a coarser k-mesh as a check (9 atoms, 1,470 k-points): 80 s on 16 vCPUs (Intel Xeon).", "r²SCAN single point (9 atoms, 720 k-points): 21 s on 16 vCPUs (AMD EPYC).", "Together these used 50 vCPU-minutes."]}}